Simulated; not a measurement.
{"formula": "Sr3Cu3(PO4)4", "space_group": "C2/c", "property": "magnetic ground state among collinear orders", "method": {"name": "r²SCAN", "program": "dft", "known_error": "On insulators without a U in our tests, it told rightly whether a magnet has a net moment or is an antiferromagnet in 124 of 135, missed measured ordered moments by 0.4 μB on average, and gave an order to 9 of 22 that really have none. Its competing phases and elements may have used one too. Put on one zero, their energies agreed within 0.13 meV per atom in nine of ten, but about one magnetic run in fifty ended in another state."}, "notes": ["The moments are spins alone, and a site's is that within a sphere whose radius is about 0.4 of its atom's shortest bond.", "A label such as Cu1 counts that element's sites, in the structure's order."], "caution": "Some of these results are doubtful; see the notes after them.", "values": {"magnetic_order": "antiferromagnetic", "kind_of_order_is_decided_in_this_method": true, "net_moment_μB_per_formula_unit": 0.0, "site_moments_μB": {"Cu1": [0.68, -0.68], "Cu2": [0.7, -0.7], "O1": [0.06, -0.06], "O4": [0.05, -0.05], "O5": [0.05, -0.05], "O8": [0.06, -0.06]}, "list_of_orders": [{"order": "the ground state's order (spins opposed in all of the Cu1–Cu2 pairs at 3.47 Å, all at 3.55 Å, all of the Cu2–Cu2 pairs at 4.85 Å and all at 6.78 Å)", "energy_meV_per_magnetic_atom": -15.9}, {"order": "spins opposed in all of the Cu1–Cu2 pairs at 3.47 Å, all at 3.55 Å, all of the Cu2–Cu2 pairs at 4.85 Å and none at 6.78 Å", "energy_meV_per_magnetic_atom": -15.9}, {"order": "spins opposed in all of the Cu1–Cu2 pairs at 3.47 Å, none at 3.55 Å, half of the Cu2–Cu2 pairs at 4.85 Å and all at 6.78 Å", "energy_meV_per_magnetic_atom": -13.6}, {"order": "parallel spins", "energy_meV_per_magnetic_atom": 0}]}, "structure": {"cell": {"a": 18.144, "b": 4.923, "c": 17.304, "beta": 117.23}, "sites": [["Sr", "4e", 0, 0.215, 0.25], ["Sr", "8f", 0.1518, 0.1922, 0.138], ["Cu", "4c", 0.25, 0.25, 0], ["Cu", "8f", 0.1014, 0.2393, 0.4701], ["P", "8f", 0.018, 0.2991, 0.6009], ["P", "8f", 0.2198, 0.2436, 0.3808], ["O", "8f", 0.0067, 0.3903, 0.1133], ["O", "8f", 0.0485, 0.1504, 0.6872], ["O", "8f", 0.063, 0.1889, 0.9702], ["O", "8f", 0.0913, 0.2877, 0.5768], ["O", "8f", 0.1351, 0.2897, 0.3783], ["O", "8f", 0.2146, 0.0726, 0.5443], ["O", "8f", 0.2189, 0.3232, 0.296], ["O", "8f", 0.2486, 0.0542, 0.9043]], "relaxed_in": "r²SCAN", "starting_structure": "a calculated one from the Materials Project"}, "ground_state": {"method": "r²SCAN", "program": "dft", "energy_above_hull_meV_per_atom": 6}, "notes_on_the_results": {"notes": ["By their coarse meshes of k-points, the list's energies can be several meV off.", "Spins are opposed in all of the Cu1–Cu2 pairs at 3.47 Å and in all at 3.55 Å. The spins form alternating (100) layers, 2.4 to 3.3 Å apart.", "This is the lowest state found from 18 collinear starts. The list's distances and energies, per Cu, are from rougher runs with fewer k-points, on the structure relaxed from parallel spins. With the two compared states relaxed and with the full k-points, this state lies 16.5 meV per Cu below parallel spins. The list leaves out further states, from −12.6 up.", "Without a U, the gap in r²SCAN of a compound with moments on an open d shell can be several times too narrow."]}}